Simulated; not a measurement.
{"formula": "Li2BaGeSe3S", "space_group": "Cm", "property": "spin–orbit splittings at the band edges", "method": {"name": "r²SCAN with spin–orbit coupling", "program": "dft", "known_error": "In our tests on 11 semiconductors with no atom heavier than tellurium, r²SCAN's split-off energies were typically 5% under the measured ones (in Carrier and Wei, arXiv:cond-mat/0403409), while its gaps are usually too narrow, and its spin splittings have had only one test against measurement (Sakano et al., arXiv:1205.3005)."}, "notes": ["The bands, and so the gap, were made self-consistent with spin–orbit coupling, with no atom moved.", "Coordinates of k are in the reciprocal axes of the conventional cell.", "The remaining notes are on the crystal's structure and ground state.", "The gap in r²SCAN+rVV10 is typically 20 to 30% too narrow, by our tests."], "values": {"r²SCAN_gap_without_the_coupling_eV": 1.89, "r²SCAN_gap_with_the_coupling_eV": 1.89, "valence_top_at": "zone-boundary point k = (1, 0, −0.5)", "conduction_bottom_at": "zone-boundary point k = (1, 0, −0.5)", "valence_spin_splitting_meV": 3, "valence_spin_splitting_coefficient_α_eV_Å": 0.12, "conduction_spin_splitting_meV": 0, "conduction_spin_splitting_coefficient_α_eV_Å": 0.07}, "structure": {"cell": {"a": 8.273, "b": 9.832, "c": 6.332, "beta": 130.17}, "sites": [["Li", "4b", 0, 0.2415, 0], ["Ba", "2a", 0.4876, 0, 0.4935], ["Ge", "2a", 0.9943, 0, 0.5149], ["Se", "2a", 0.6359, 0, 0.1134], ["Se", "4b", 0.1551, 0.1955, 0.5073], ["S", "2a", 0.0215, 0, 0.8876]], "relaxed_in": "r²SCAN+rVV10", "starting_structure": "a calculated one from the Open Quantum Materials Database"}, "ground_state": {"method": "r²SCAN+rVV10", "program": "dft", "energy_above_hull_meV_per_atom": 4, "magnetic_order": "none"}, "notes_on_the_results": {"notes": ["Without the coupling, neither edge is a threefold level that lies clear of the other bands, so no split-off energy is given.", "Spins at the valence edge: the band's two branches lie 2.7 meV apart. The edge lies 0.011 Å⁻¹ from the zone-boundary point k = (1, 0, −0.5), where time reversal makes them meet, and under 1 meV higher than the band there. Near that point they part by 2αk, with a linear coefficient α of 0.12 eV Å roughly along [1 0 3], 0.09 along [0 1 0], and next to nothing at right angles to both. The spins mix Rashba's pattern with Dresselhaus's. Their component along any one axis makes up at most 64% of their squared length, with each direction of k weighted by its splitting squared. Rashba's pattern makes up 24% of the spins' squared length, with the same weights.", "Spins at the conduction edge: the band's two branches lie within 1 meV of each other. Near the zone-boundary point k = (1, 0, −0.5) they part by 2αk, with a linear coefficient α of 0.07 eV Å along [0 1 0], under 0.05 roughly along [3 0 −1], and next to nothing at right angles to both. The spins mix Rashba's pattern with Dresselhaus's. Their component along any one axis makes up at most 87% of their squared length, with each direction of k weighted by its splitting squared. Rashba's pattern makes up 65% of the spins' squared length, with the same weights."]}, "run_times": {"this_property": ["r²SCAN single point, 2 runs (8 atoms): 11 s (60 k-points) and 23 s (192 k-points) on 4 vCPUs (Intel Xeon).", "r²SCAN single point with band energies, 2 runs (8 atoms, 60 k-points): 7 s (bands at 5 k-points) and 20 s (bands at 104 k-points) on 4 vCPUs.", "r²SCAN+SOC single point with band energies (8 atoms, 60 k-points, with a search for the band edges over many further k-points): 33 s on 16 vCPUs (Intel Xeon).", "Together these used 13 vCPU-minutes."]}}